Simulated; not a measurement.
{"title": "Infrared bands before and after a step. First ligand exchange, on AlN(10-10), with one NH₂ on each top Al and one H on each top N: Hf(NEtMe)₄ binds at N–H and loses NEtMe as HNEtMe", "sort": "first ligand exchange", "process": "Steps of this sort occur in a precursor's half-cycle of atomic layer deposition. These molecules and this surface are one of many combinations that were calculated for comparison, and need not be a working process.", "equation": "N–H* + Hf(NEtMe)₄ → N–Hf(NEtMe)₃* + HNEtMe", "notation": "A star marks what is bound to the surface. NEtMe is ethylmethylamido.", "surface": "AlN(10-10), with one NH₂ on each top Al and one H on each top N", "molecules": ["Hf(NEtMe)₄, tetrakis(ethylmethylamido)hafnium (TEMAH)", "HNEtMe, ethylmethylamine"], "series": [{"series": "on several surfaces: Hf(NEtMe)₄ binds at X–H and loses NEtMe as HNEtMe", "what_changes": "the surface", "here": "AlN(10-10), with one NH₂ on each top Al and one H on each top N"}, {"series": "on AlN(10-10), with one NH₂ on each top Al and one H on each top N: HfL₄ binds at N–H and loses L as HL", "what_changes": "the ligand L", "here": "NEtMe"}], "method": {"structures": "The slab was cut from the bulk crystal, with 4 bilayers and the same ending on its back. That and the lowest 2 bilayers are held. The best arrangements from annealing with the learned potential PET-MAD-S were at most 0.01 eV lower in DFT. The cell has r²SCAN+rVV10's own lattice constants. A learned potential (or in a few steps a rule) proposed the step's product, and r²SCAN+rVV10 in our DFT code relaxed it and the surface before the step. Lower forms may exist. The periodic cell is 10.56 by 9.95 Å at 118°, with about 10 Å of vacuum along z. For this record each method relaxed all but the 72 held atoms again, in that same cell, by our quasi-Newton optimiser on VASP's forces, to 0.015 eV/Å unless a doubt says otherwise.", "dft": "Plane-wave PAW DFT in VASP 6.6.1, with a cutoff of 520 eV, the Γ point alone, Gaussian smearing of 0.01 eV, a dipole correction, and no spin unless a note says so. A value is r²SCAN+rVV10's unless it names another method.", "vibrations": "Each method's force constants are from central differences of its forces, at ±0.03 Å, or ±0.015 Å for an H on C, N, O, F or another H. Only the atoms whose positions are listed move: the added and the reacting groups, some other groups whose bond to H the step stretches, shortens or turns, and some of the atoms that hold them. The others are held in place, and atoms that a translation of the slab relates share their constants.", "bands": "A band gathers nearby modes with one assignment, and gives their summed intensity and their mean wavenumber, weighted by the intensities of r²SCAN+rVV10's modes. Another method's modes, and those with every moving H replaced by D, are matched by overlap, and left out where that is poor. Modes under 300 cm⁻¹ aren't given, nor the slab's own, nor most that are dark because like groups move out of phase. A band's coupling is the kinetic energy that the held neighbours would have as free masses, as a share of its own. It's stated from 4%, where the band is less sure, and the band is left out from 8%, or from 30% for a ligand's own motion. Some that are given still lie among the slab's own phonons, and would mix with them.", "assignments": "Our code makes the assignments, by each bond's share of the potential energy and the bends' kinetic energies. Shares are rough for bends, and for bonds in a ring or a bridge, so a name with a share under half is unsure too. “On” lists a group's bonded neighbours, and a dash says nothing of a bond's order. Symmetric and antisymmetric compare a bridge's bonds to like atoms, and otherwise the like bonds of the atom that is named first. A skeletal bend changes the directions of the named atom's bonds to heavy atoms. Its share is scaled down above 1100 cm⁻¹, where such motion is mostly recoil. A group is called hydrogen-bonded if its H points towards a C, N, O or F within 2.2 Å, and weakly so within 2.6 Å. Those limits are 2.3 and 2.9 Å for a heavier chalcogen or halogen, and 1.8 and 2.05 Å for a hydride. A force constant is the Cartesian one between the bond's two atoms, along the bond, and not a valence one.", "intensities": "An intensity is the usual double-harmonic one, per mole of cells, for only the named directions of the field. The normal one is from the slope of the whole cell's dipole, so it includes the slab's screening, and is that for a field in the vacuum. That slope is found from the forces in fields of ±0.1 V/Å. The in-plane one sums both directions, from PBEsol's Born charges by perturbation theory, with no dipole correction. These are rough on so few k-points, and what their sum misses zero by is taken off the slab's own heavy atoms. ", "anharmonicity": "“With anharmonicity” is an estimate for stretches of H, which takes each bond as a Morse oscillator whose exponent is from DFT's forces at ±0.06 Å, with one exponent for all of a carbon's H. It's rough for hydrogen-bonded groups."}, "known_errors": ["Against 31 measured bands of groups on semiconductors, r²SCAN+rVV10's wavenumbers (with anharmonicity for stretches of H, and otherwise harmonic) are a median 0.6% off, or 12 cm⁻¹, with 12 too high. 30 are within 6%, and the worst is 7% off. Of 23 differences of 20 cm⁻¹ or more between like bands, 23 have the right sign, and their median error is 30%. That passed our marks, which were a median of 2.5%, nine in ten within 6%, four signs in five, and differences to 50%.", "Intensities weren't checked on surfaces. In 21 measured bands of 8 small gases, r²SCAN+rVV10's are a median 18% off, and lie between 0.7 and 1.6 times the measured ones, which are themselves unsure by 10 to 20%.", "The former's intensities of over 10 km/mol changed by a median of under 1% (at most 87%).", "The former's intensities of over 10 km/mol changed by a median 3% (at most 25%).", "Wavenumbers are unscaled, and are for this one structure at rest, with its periodic images moving in phase. Overtones, Fermi resonances, line widths, temperature, other conformers and sites, and coupling to groups that are held are all left out."], "doubts": ["Some of these results are doubtful; see the notes after them."], "before_the_step": {"moving_atoms": "Al₃N₄H₇", "modes_given": "18 of 42", "bands": [{"assignment": "antisymmetric N–H stretch of weakly hydrogen-bonded NH₂ on Al", "at": "N97 N103 N109", "modes": 3, "harmonic_per_cm": {"r²SCAN+rVV10": 3555, "rev-vdW-DF2": 3444, "PBEsol": 3467}, "with_anharmonicity_per_cm": 3395, "harmonic_with_D_per_cm": 2613, "normal_intensity_km_per_mol": {"r²SCAN+rVV10": 0.9, "rev-vdW-DF2": 1.0, "PBEsol": 2.3}, "bond_Å": {"r²SCAN+rVV10": 1.013, "rev-vdW-DF2": 1.023, "PBEsol": 1.024}, "force_constant_eV_per_Å2": 41.3}, {"assignment": "symmetric N–H stretch of weakly hydrogen-bonded NH₂ on Al", "at": "N97 N103 N109", "modes": 3, "harmonic_per_cm": {"r²SCAN+rVV10": 3447, "rev-vdW-DF2": 3331, "PBEsol": 3309}, "range_per_cm": [3446, 3457], "with_anharmonicity_per_cm": 3282, "harmonic_with_D_per_cm": 2498, "normal_intensity_km_per_mol": {"r²SCAN+rVV10": 0.7, "rev-vdW-DF2": 0.5, "PBEsol": 0.4}, "bond_Å": {"r²SCAN+rVV10": 1.015, "rev-vdW-DF2": 1.025, "PBEsol": 1.029}, "force_constant_eV_per_Å2": 40.4, "hydrogen_bond": "2.23 Å from H to N"}, {"assignment": "N–H stretch of weakly hydrogen-bonded NH on three Al", "at": "N95", "modes": 1, "harmonic_per_cm": {"r²SCAN+rVV10": 3293, "rev-vdW-DF2": 3172, "PBEsol": 3140}, "with_anharmonicity_per_cm": 3117, "harmonic_with_D_per_cm": 2404, "bond_Å": {"r²SCAN+rVV10": 1.03, "rev-vdW-DF2": 1.04, "PBEsol": 1.044}, "force_constant_eV_per_Å2": 36.0, "hydrogen_bond": "2.24 Å from H to N"}, {"assignment": "scissor of NH₂ on Al", "at": "N97 N103 N109", "modes": 3, "harmonic_per_cm": {"r²SCAN+rVV10": 1560, "rev-vdW-DF2": 1521, "PBEsol": 1494}, "range_per_cm": [1559, 1584], "harmonic_with_D_per_cm": 1153}, {"assignment": "bend of NH on three Al", "at": "N95", "modes": 1, "harmonic_per_cm": {"r²SCAN+rVV10": 995, "rev-vdW-DF2": 990, "PBEsol": 996}, "harmonic_with_D_per_cm": 761, "normal_intensity_km_per_mol": {"r²SCAN+rVV10": 0.1, "rev-vdW-DF2": 0.0, "PBEsol": 0.0}}, {"assignment": "bend of NH on three Al", "at": "N95", "modes": 1, "harmonic_per_cm": {"r²SCAN+rVV10": 953, "rev-vdW-DF2": 943, "PBEsol": 936}, "harmonic_with_D_per_cm": 769, "normal_intensity_km_per_mol": {"r²SCAN+rVV10": 0.7, "rev-vdW-DF2": 0.3, "PBEsol": 0.1}}, {"assignment": "rock of NH₂ on Al", "at": "N97 N103 N109", "share_percent": 68, "coupling_percent": 5, "modes": 2, "harmonic_per_cm": {"r²SCAN+rVV10": 730, "rev-vdW-DF2": 729, "PBEsol": 733}, "range_per_cm": [729, 753], "by_field_per_cm": {"normal": 748, "in_plane": 730}}, {"assignment": "Al–N stretch of NH₂ on Al", "at": "N97 N103 N109", "share_percent": 61, "mixed_with": "rock of NH₂ on Al (18%); motion of the slab's own bonds (13%)", "modes": 4, "harmonic_per_cm": {"r²SCAN+rVV10": 730, "rev-vdW-DF2": 713, "PBEsol": 714}, "range_per_cm": [711, 749], "by_field_per_cm": {"normal": 741, "in_plane": 724}, "harmonic_with_D_per_cm": 675, "bond_Å": {"r²SCAN+rVV10": 1.829, "rev-vdW-DF2": 1.844, "PBEsol": 1.843}, "force_constant_eV_per_Å2": 15.4}], "strongest_left_out_for_their_coupling": ["antisymmetric Al–N stretch of NH on three Al", "wag of NH₂ on Al", "torsion of NH₂ on Al", "symmetric Al–N stretch of NH on three Al", "skeletal bend at NH on three Al"]}, "after_the_step": {"moving_atoms": "Al₃HfC₉H₃₀N₇", "modes_given": "97 of 150", "bands": [{"assignment": "antisymmetric N–H stretch of NH₂ on Al", "at": "N97", "modes": 1, "harmonic_per_cm": {"r²SCAN+rVV10": 3578, "rev-vdW-DF2": 3471, "PBEsol": 3460}, "with_anharmonicity_per_cm": 3419, "harmonic_with_D_per_cm": 2632, "normal_intensity_km_per_mol": {"r²SCAN+rVV10": 0.6, "rev-vdW-DF2": 0.5, "PBEsol": 0.0}, "bond_Å": {"r²SCAN+rVV10": 1.012, "rev-vdW-DF2": 1.021, "PBEsol": 1.024}, "force_constant_eV_per_Å2": 41.6}, {"assignment": "symmetric N–H stretch of NH₂ on Al", "at": "N97", "modes": 1, "harmonic_per_cm": {"r²SCAN+rVV10": 3496, "rev-vdW-DF2": 3393, "PBEsol": 3381}, "with_anharmonicity_per_cm": 3338, "harmonic_with_D_per_cm": 2531, "bond_Å": {"r²SCAN+rVV10": 1.013, "rev-vdW-DF2": 1.022, "PBEsol": 1.024}, "force_constant_eV_per_Å2": 41.4}, {"assignment": "antisymmetric N–H stretch of weakly hydrogen-bonded NH₂ on Al and Hf", "at": "N109", "modes": 1, "harmonic_per_cm": {"r²SCAN+rVV10": 3432, "rev-vdW-DF2": 3322, "PBEsol": 3336}, "with_anharmonicity_per_cm": 3269, "harmonic_with_D_per_cm": 2520, "normal_intensity_km_per_mol": {"r²SCAN+rVV10": 1.0, "rev-vdW-DF2": 1.1, "PBEsol": 1.5}, "bond_Å": {"r²SCAN+rVV10": 1.023, "rev-vdW-DF2": 1.033, "PBEsol": 1.034}, "force_constant_eV_per_Å2": 37.9, "hydrogen_bond": "2.40 Å from H to N"}, {"assignment": "N–H stretch of weakly hydrogen-bonded NH on Al and Hf", "at": "N103", "modes": 1, "harmonic_per_cm": {"r²SCAN+rVV10": 3401, "rev-vdW-DF2": 3294, "PBEsol": 3295}, "with_anharmonicity_per_cm": 3243, "harmonic_with_D_per_cm": 2480, "normal_intensity_km_per_mol": {"r²SCAN+rVV10": 0.7, "rev-vdW-DF2": 0.7, "PBEsol": 0.3}, "bond_Å": {"r²SCAN+rVV10": 1.024, "rev-vdW-DF2": 1.034, "PBEsol": 1.036}, "force_constant_eV_per_Å2": 38.1, "hydrogen_bond": "2.50 Å from H to N"}, {"assignment": "symmetric N–H stretch of weakly hydrogen-bonded NH₂ on Al and Hf", "at": "N109", "modes": 1, "harmonic_per_cm": {"r²SCAN+rVV10": 3359, "rev-vdW-DF2": 3259, "PBEsol": 3256}, "with_anharmonicity_per_cm": 3194, "harmonic_with_D_per_cm": 2429, "normal_intensity_km_per_mol": {"r²SCAN+rVV10": 1.3, "rev-vdW-DF2": 0.8, "PBEsol": 0.7}, "bond_Å": {"r²SCAN+rVV10": 1.022, "rev-vdW-DF2": 1.032, "PBEsol": 1.034}, "force_constant_eV_per_Å2": 37.9, "hydrogen_bond": "2.35 Å from H to N"}, {"assignment": "N–H stretch of hydrogen-bonded NH on three Al", "at": "N95", "modes": 1, "harmonic_per_cm": {"r²SCAN+rVV10": 3197, "rev-vdW-DF2": 3063, "PBEsol": 3039}, "with_anharmonicity_per_cm": 3003, "harmonic_with_D_per_cm": 2335, "bond_Å": {"r²SCAN+rVV10": 1.034, "rev-vdW-DF2": 1.046, "PBEsol": 1.05}, "force_constant_eV_per_Å2": 34.1, "hydrogen_bond": "2.10 Å from H to N"}, {"assignment": "C–H stretch of CH₃ on N", "at": "C149", "modes": 1, "harmonic_per_cm": {"r²SCAN+rVV10": 3139, "rev-vdW-DF2": 3063, "PBEsol": 3051}, "with_anharmonicity_per_cm": 3015, "harmonic_with_D_per_cm": 2316, "normal_intensity_km_per_mol": {"r²SCAN+rVV10": 2.0, "rev-vdW-DF2": 2.7, "PBEsol": 1.2}, "in_plane_intensity_km_per_mol": {"PBEsol": 4.5}, "bond_Å": {"r²SCAN+rVV10": 1.088, "rev-vdW-DF2": 1.096, "PBEsol": 1.1}, "force_constant_eV_per_Å2": 30.7}, {"assignment": "antisymmetric C–H stretch of CH₃ on C", "at": "C146 C170 C182", "modes": 6, "harmonic_per_cm": {"r²SCAN+rVV10": 3091, "rev-vdW-DF2": 3010, "PBEsol": 3021}, "range_per_cm": [3078, 3102], "with_anharmonicity_per_cm": 2963, "harmonic_with_D_per_cm": 2288, "normal_intensity_km_per_mol": {"r²SCAN+rVV10": 36, "rev-vdW-DF2": 30, "PBEsol": 20}, "in_plane_intensity_km_per_mol": {"PBEsol": 160}, "bond_Å": {"r²SCAN+rVV10": 1.094, "rev-vdW-DF2": 1.102, "PBEsol": 1.104}, "force_constant_eV_per_Å2": 29.7}, {"assignment": "antisymmetric C–H stretch of CH₃ on N", "at": "C173 C185", "modes": 2, "harmonic_per_cm": {"r²SCAN+rVV10": 3065, "rev-vdW-DF2": 2994, "PBEsol": 2996}, "with_anharmonicity_per_cm": 2931, "harmonic_with_D_per_cm": 2265, "normal_intensity_km_per_mol": {"r²SCAN+rVV10": 2.1, "rev-vdW-DF2": 2.1, "PBEsol": 1.8}, "in_plane_intensity_km_per_mol": {"PBEsol": 24}, "bond_Å": {"r²SCAN+rVV10": 1.094, "rev-vdW-DF2": 1.102, "PBEsol": 1.105}, "force_constant_eV_per_Å2": 29.2}, {"assignment": "C–H stretch of CH₂ on C and N", "at": "C147", "modes": 1, "harmonic_per_cm": {"r²SCAN+rVV10": 3014, "rev-vdW-DF2": 2945, "PBEsol": 2939}, "with_anharmonicity_per_cm": 2877, "harmonic_with_D_per_cm": 2225, "normal_intensity_km_per_mol": {"r²SCAN+rVV10": 15, "rev-vdW-DF2": 14, "PBEsol": 9.7}, "in_plane_intensity_km_per_mol": {"PBEsol": 11}, "bond_Å": {"r²SCAN+rVV10": 1.097, "rev-vdW-DF2": 1.105, "PBEsol": 1.108}, "force_constant_eV_per_Å2": 27.8}, {"assignment": "symmetric C–H stretch of CH₃ on C", "at": "C146 C170 C182", "modes": 3, "harmonic_per_cm": {"r²SCAN+rVV10": 3012, "rev-vdW-DF2": 2937, "PBEsol": 2940}, "range_per_cm": [3009, 3019], "with_anharmonicity_per_cm": 2884, "harmonic_with_D_per_cm": 2164, "normal_intensity_km_per_mol": {"r²SCAN+rVV10": 4.2, "rev-vdW-DF2": 1.8, "PBEsol": 3.8}, "in_plane_intensity_km_per_mol": {"PBEsol": 110}, "bond_Å": {"r²SCAN+rVV10": 1.094, "rev-vdW-DF2": 1.102, "PBEsol": 1.104}, "force_constant_eV_per_Å2": 29.6}, {"assignment": "C–H stretch of CH₂ on C and N", "at": "C171", "modes": 1, "harmonic_per_cm": {"r²SCAN+rVV10": 2972, "rev-vdW-DF2": 2898, "PBEsol": 2912}, "with_anharmonicity_per_cm": 2839, "harmonic_with_D_per_cm": 2194, "normal_intensity_km_per_mol": {"r²SCAN+rVV10": 21, "rev-vdW-DF2": 13, "PBEsol": 11}, "in_plane_intensity_km_per_mol": {"PBEsol": 3.8}, "bond_Å": {"r²SCAN+rVV10": 1.101, "rev-vdW-DF2": 1.109, "PBEsol": 1.11}, "force_constant_eV_per_Å2": 27.3}, {"assignment": "C–H stretch of CH₃ on N", "at": "C149 C185", "modes": 2, "harmonic_per_cm": {"r²SCAN+rVV10": 2963, "rev-vdW-DF2": 2878, "PBEsol": 2887}, "range_per_cm": [2954, 2970], "with_anharmonicity_per_cm": 2833, "harmonic_with_D_per_cm": 2183, "normal_intensity_km_per_mol": {"r²SCAN+rVV10": 53, "rev-vdW-DF2": 47, "PBEsol": 52}, "in_plane_intensity_km_per_mol": {"PBEsol": 25}, "bond_Å": {"r²SCAN+rVV10": 1.101, "rev-vdW-DF2": 1.11, "PBEsol": 1.112}, "force_constant_eV_per_Å2": 27.2}, {"assignment": "antisymmetric C–H stretch of CH₃ on N", "at": "C173", "modes": 1, "harmonic_per_cm": {"r²SCAN+rVV10": 2949, "rev-vdW-DF2": 2870, "PBEsol": 2876}, "with_anharmonicity_per_cm": 2819, "harmonic_with_D_per_cm": 2180, "normal_intensity_km_per_mol": {"r²SCAN+rVV10": 15, "rev-vdW-DF2": 32, "PBEsol": 9.3}, "in_plane_intensity_km_per_mol": {"PBEsol": 43}, "bond_Å": {"r²SCAN+rVV10": 1.103, "rev-vdW-DF2": 1.111, "PBEsol": 1.114}, "force_constant_eV_per_Å2": 26.7}, {"assignment": "symmetric C–H stretch of CH₃ on N", "at": "C173", "modes": 1, "harmonic_per_cm": {"r²SCAN+rVV10": 2904, "rev-vdW-DF2": 2824, "PBEsol": 2835}, "with_anharmonicity_per_cm": 2773, "harmonic_with_D_per_cm": 2091, "normal_intensity_km_per_mol": {"r²SCAN+rVV10": 9.6, "rev-vdW-DF2": 0.7, "PBEsol": 3.9}, "in_plane_intensity_km_per_mol": {"PBEsol": 41}, "bond_Å": {"r²SCAN+rVV10": 1.105, "rev-vdW-DF2": 1.114, "PBEsol": 1.115}, "force_constant_eV_per_Å2": 26.5}, {"assignment": "C–H stretch of CH₂ on C and N", "at": "C147 C171 C183", "modes": 4, "harmonic_per_cm": {"r²SCAN+rVV10": 2893, "rev-vdW-DF2": 2812, "PBEsol": 2815}, "range_per_cm": [2857, 2933], "by_field_per_cm": {"normal": 2908, "in_plane": 2891}, "with_anharmonicity_per_cm": 2757, "harmonic_with_D_per_cm": 2116, "normal_intensity_km_per_mol": {"r²SCAN+rVV10": 67, "rev-vdW-DF2": 63, "PBEsol": 69}, "in_plane_intensity_km_per_mol": {"PBEsol": 640}, "bond_Å": {"r²SCAN+rVV10": 1.107, "rev-vdW-DF2": 1.116, "PBEsol": 1.118}, "force_constant_eV_per_Å2": 25.8}, {"assignment": "C–H stretch of CH₃ on N", "at": "C149 C185", "modes": 2, "harmonic_per_cm": {"r²SCAN+rVV10": 2879, "rev-vdW-DF2": 2800, "PBEsol": 2806}, "with_anharmonicity_per_cm": 2750, "harmonic_with_D_per_cm": 2082, "normal_intensity_km_per_mol": {"r²SCAN+rVV10": 2.6, "rev-vdW-DF2": 2.3, "PBEsol": 6.2}, "in_plane_intensity_km_per_mol": {"PBEsol": 320}, "bond_Å": {"r²SCAN+rVV10": 1.107, "rev-vdW-DF2": 1.116, "PBEsol": 1.117}, "force_constant_eV_per_Å2": 25.7}, {"assignment": "scissor of NH₂ on Al and Hf", "at": "N109", "modes": 1, "harmonic_per_cm": {"r²SCAN+rVV10": 1579, "rev-vdW-DF2": 1540, "PBEsol": 1512}, "harmonic_with_D_per_cm": 1156, "normal_intensity_km_per_mol": {"r²SCAN+rVV10": 0.3, "rev-vdW-DF2": 0.2, "PBEsol": 0.1}}, {"assignment": "scissor of NH₂ on Al", "at": "N97", "modes": 1, "harmonic_per_cm": {"r²SCAN+rVV10": 1559, "rev-vdW-DF2": 1520, "PBEsol": 1491}, "harmonic_with_D_per_cm": 1155}, {"assignment": "antisymmetric deformation of CH₃ on N", "at": "C149 C173 C185", "share_percent": 57, "mixed_with": "antisymmetric deformation of CH₃ on C (21%); scissor of CH₂ on C and N (16%)", "modes": 7, "harmonic_per_cm": {"r²SCAN+rVV10": 1481, "rev-vdW-DF2": 1438, "PBEsol": 1415}, "range_per_cm": [1455, 1501], "harmonic_with_D_per_cm": 1069, "normal_intensity_km_per_mol": {"r²SCAN+rVV10": 3.4, "rev-vdW-DF2": 4.4, "PBEsol": 4.8}, "in_plane_intensity_km_per_mol": {"PBEsol": 41}}, {"assignment": "scissor of CH₂ on C and N", "at": "C147 C171", "share_percent": 39, "mixed_with": "antisymmetric deformation of CH₃ on C (30%); antisymmetric deformation of CH₃ on N (25%)", "modes": 3, "harmonic_per_cm": {"r²SCAN+rVV10": 1475, "rev-vdW-DF2": 1434, "PBEsol": 1410}, "range_per_cm": [1464, 1490], "harmonic_with_D_per_cm": 1059, "normal_intensity_km_per_mol": {"r²SCAN+rVV10": 1.2, "rev-vdW-DF2": 0.6, "PBEsol": 2.4}, "in_plane_intensity_km_per_mol": {"PBEsol": 14}}, {"assignment": "antisymmetric deformation of CH₃ on C", "at": "C146 C170 C182", "share_percent": 65, "mixed_with": "antisymmetric deformation of CH₃ on N (18%); scissor of CH₂ on C and N (13%)", "modes": 5, "harmonic_per_cm": {"r²SCAN+rVV10": 1470, "rev-vdW-DF2": 1428, "PBEsol": 1404}, "range_per_cm": [1460, 1496], "harmonic_with_D_per_cm": 1056, "normal_intensity_km_per_mol": {"r²SCAN+rVV10": 3.6, "rev-vdW-DF2": 3.2, "PBEsol": 3.5}, "in_plane_intensity_km_per_mol": {"PBEsol": 29}}, {"assignment": "umbrella of CH₃ on N", "at": "C149 C173 C185", "modes": 3, "harmonic_per_cm": {"r²SCAN+rVV10": 1431, "rev-vdW-DF2": 1392, "PBEsol": 1368}, "range_per_cm": [1427, 1432], "normal_intensity_km_per_mol": {"r²SCAN+rVV10": 0.1, "rev-vdW-DF2": 0.1, "PBEsol": 0.6}, "in_plane_intensity_km_per_mol": {"PBEsol": 14}}, {"assignment": "umbrella of CH₃ on C", "at": "C146 C170 C182", "share_percent": 68, "mixed_with": "wag of CH₂ on C and N (23%)", "modes": 4, "harmonic_per_cm": {"r²SCAN+rVV10": 1381, "rev-vdW-DF2": 1347, "PBEsol": 1325}, "range_per_cm": [1371, 1391], "normal_intensity_km_per_mol": {"r²SCAN+rVV10": 1.1, "rev-vdW-DF2": 1.2, "PBEsol": 1.7}, "in_plane_intensity_km_per_mol": {"PBEsol": 110}}, {"assignment": "wag of CH₂ on C and N", "at": "C147 C171", "share_percent": 73, "modes": 2, "harmonic_per_cm": {"r²SCAN+rVV10": 1359, "rev-vdW-DF2": 1321, "PBEsol": 1298}, "range_per_cm": [1356, 1362], "normal_intensity_km_per_mol": {"r²SCAN+rVV10": 0.3, "rev-vdW-DF2": 0.1, "PBEsol": 0.2}, "in_plane_intensity_km_per_mol": {"PBEsol": 32}}, {"assignment": "twist of CH₂ on C and N", "at": "C147 C171 C183", "share_percent": 67, "modes": 3, "harmonic_per_cm": {"r²SCAN+rVV10": 1325, "rev-vdW-DF2": 1283, "PBEsol": 1268}, "range_per_cm": [1293, 1327], "normal_intensity_km_per_mol": {"r²SCAN+rVV10": 3.7, "rev-vdW-DF2": 3.4, "PBEsol": 3.9}, "in_plane_intensity_km_per_mol": {"PBEsol": 43}}, {"assignment": "rock of CH₃ on N", "at": "C149 C173 C185", "share_percent": 35, "mixed_with": "rock of CH₃ on C (20%)", "modes": 3, "harmonic_per_cm": {"r²SCAN+rVV10": 1233, "rev-vdW-DF2": 1196, "PBEsol": 1197}, "range_per_cm": [1215, 1240], "normal_intensity_km_per_mol": {"r²SCAN+rVV10": 4.9, "rev-vdW-DF2": 4.4, "PBEsol": 12}, "in_plane_intensity_km_per_mol": {"PBEsol": 240}}, {"assignment": "rock of CH₂ on C and N", "at": "C183", "share_percent": 34, "mixed_with": "rock of CH₃ on C (28%); rock of CH₃ on N (22%)", "modes": 1, "harmonic_per_cm": {"r²SCAN+rVV10": 1159, "rev-vdW-DF2": 1124, "PBEsol": 1114}, "normal_intensity_km_per_mol": {"r²SCAN+rVV10": 3.1, "rev-vdW-DF2": 3.7, "PBEsol": 4.2}, "in_plane_intensity_km_per_mol": {"PBEsol": 12}}, {"assignment": "N–C stretch of CH₂ on C and N", "at": "C147 C171", "share_percent": 34, "mixed_with": "N–C stretch of CH₃ on N (24%)", "modes": 2, "harmonic_per_cm": {"r²SCAN+rVV10": 1155, "rev-vdW-DF2": 1129, "PBEsol": 1146}, "range_per_cm": [1144, 1168], "by_field_per_cm": {"normal": 1163, "in_plane": 1154}, "normal_intensity_km_per_mol": {"r²SCAN+rVV10": 18, "rev-vdW-DF2": 17, "PBEsol": 14}, "in_plane_intensity_km_per_mol": {"PBEsol": 110}, "bond_Å": {"r²SCAN+rVV10": 1.453, "rev-vdW-DF2": 1.458, "PBEsol": 1.45}, "force_constant_eV_per_Å2": 18.3}, {"assignment": "N–C stretch of CH₃ on N", "at": "C185", "share_percent": 43, "mixed_with": "N–C stretch of CH₂ on C and N (31%); C–C stretch of CH₃ on C (16%)", "modes": 1, "harmonic_per_cm": {"r²SCAN+rVV10": 1139, "rev-vdW-DF2": 1114, "PBEsol": 1141}, "normal_intensity_km_per_mol": {"r²SCAN+rVV10": 0.9, "rev-vdW-DF2": 1.8, "PBEsol": 1.9}, "in_plane_intensity_km_per_mol": {"PBEsol": 74}, "bond_Å": {"r²SCAN+rVV10": 1.452, "rev-vdW-DF2": 1.457, "PBEsol": 1.448}, "force_constant_eV_per_Å2": 19.6}, {"assignment": "rock of CH₃ on N", "at": "C149 C173 C185", "share_percent": 61, "mixed_with": "rock of CH₃ on C (14%)", "modes": 4, "harmonic_per_cm": {"r²SCAN+rVV10": 1119, "rev-vdW-DF2": 1086, "PBEsol": 1075}, "range_per_cm": [1097, 1131], "harmonic_with_D_per_cm": 881, "normal_intensity_km_per_mol": {"r²SCAN+rVV10": 3.7, "rev-vdW-DF2": 3.0, "PBEsol": 1.1}, "in_plane_intensity_km_per_mol": {"PBEsol": 22}}, {"assignment": "rock of CH₃ on C", "at": "C146 C182", "share_percent": 44, "mixed_with": "rock of CH₃ on N (25%)", "modes": 2, "harmonic_per_cm": {"r²SCAN+rVV10": 1091, "rev-vdW-DF2": 1060, "PBEsol": 1051}, "range_per_cm": [1084, 1101], "normal_intensity_km_per_mol": {"r²SCAN+rVV10": 1.8, "rev-vdW-DF2": 0.8, "PBEsol": 3.3}, "in_plane_intensity_km_per_mol": {"PBEsol": 75}}, {"assignment": "C–C stretch of CH₃ on C", "at": "C146 C170", "share_percent": 37, "mixed_with": "rock of CH₃ on C (20%)", "modes": 2, "harmonic_per_cm": {"r²SCAN+rVV10": 1057, "rev-vdW-DF2": 1029, "PBEsol": 1035}, "normal_intensity_km_per_mol": {"r²SCAN+rVV10": 1.5, "rev-vdW-DF2": 1.5, "PBEsol": 0.4}, "in_plane_intensity_km_per_mol": {"PBEsol": 11}, "bond_Å": {"r²SCAN+rVV10": 1.529, "rev-vdW-DF2": 1.534, "PBEsol": 1.527}, "force_constant_eV_per_Å2": 16.7}, {"assignment": "N–C stretch of CH₃ on N", "at": "C185", "share_percent": 43, "mixed_with": "C–C stretch of CH₃ on C (41%)", "modes": 1, "harmonic_per_cm": {"r²SCAN+rVV10": 1046, "rev-vdW-DF2": 1024, "PBEsol": 1051}, "normal_intensity_km_per_mol": {"r²SCAN+rVV10": 4.0, "rev-vdW-DF2": 4.2, "PBEsol": 2.6}, "in_plane_intensity_km_per_mol": {"PBEsol": 11}, "bond_Å": {"r²SCAN+rVV10": 1.452, "rev-vdW-DF2": 1.457, "PBEsol": 1.448}, "force_constant_eV_per_Å2": 19.6}, {"assignment": "bend of NH on three Al", "at": "N95", "modes": 2, "harmonic_per_cm": {"r²SCAN+rVV10": 1045, "rev-vdW-DF2": 1015, "PBEsol": 1008}, "range_per_cm": [1036, 1070], "harmonic_with_D_per_cm": 797, "normal_intensity_km_per_mol": {"r²SCAN+rVV10": 0.3, "rev-vdW-DF2": 0.7, "PBEsol": 0.6}}, {"assignment": "N–C stretch of CH₃ on N", "at": "C149 C173", "share_percent": 47, "mixed_with": "C–C stretch of CH₃ on C (19%)", "modes": 2, "harmonic_per_cm": {"r²SCAN+rVV10": 995, "rev-vdW-DF2": 972, "PBEsol": 987}, "range_per_cm": [986, 1002], "normal_intensity_km_per_mol": {"r²SCAN+rVV10": 4.0, "rev-vdW-DF2": 5.0, "PBEsol": 6.1}, "in_plane_intensity_km_per_mol": {"PBEsol": 240}, "bond_Å": {"r²SCAN+rVV10": 1.459, "rev-vdW-DF2": 1.463, "PBEsol": 1.454}, "force_constant_eV_per_Å2": 18.7}, {"assignment": "bend of NH on Al and Hf", "at": "N103", "share_percent": 69, "modes": 1, "harmonic_per_cm": {"r²SCAN+rVV10": 960, "rev-vdW-DF2": 939, "PBEsol": 921}}, {"assignment": "C–C stretch of CH₃ on C", "at": "C146 C170 C182", "share_percent": 27, "mixed_with": "N–C stretch of CH₂ on C and N (23%); rock of CH₃ on C (18%)", "modes": 3, "harmonic_per_cm": {"r²SCAN+rVV10": 886, "rev-vdW-DF2": 863, "PBEsol": 868}, "range_per_cm": [882, 904], "harmonic_with_D_per_cm": 729, "bond_Å": {"r²SCAN+rVV10": 1.527, "rev-vdW-DF2": 1.532, "PBEsol": 1.524}, "force_constant_eV_per_Å2": 17.2}, {"assignment": "wag of NH₂ on Al and Hf", "at": "N109", "share_percent": 43, "mixed_with": "twist of NH₂ on Al and Hf (36%)", "modes": 2, "harmonic_per_cm": {"r²SCAN+rVV10": 860, "rev-vdW-DF2": 847, "PBEsol": 822}, "range_per_cm": [847, 877]}, {"assignment": "Al–N stretch of NH on Al and Hf", "at": "N103", "share_percent": 39, "mixed_with": "motion of the slab's own bonds (15%)", "modes": 1, "harmonic_per_cm": {"r²SCAN+rVV10": 813, "rev-vdW-DF2": 783, "PBEsol": 775}, "bond_Å": {"r²SCAN+rVV10": 1.815, "rev-vdW-DF2": 1.831, "PBEsol": 1.833}, "force_constant_eV_per_Å2": 15.3}, {"assignment": "rock of CH₂ on C and N", "at": "C183", "share_percent": 39, "mixed_with": "rock of CH₃ on C (38%)", "modes": 1, "harmonic_per_cm": {"r²SCAN+rVV10": 809, "rev-vdW-DF2": 787, "PBEsol": 779}, "harmonic_with_D_per_cm": 593}, {"assignment": "rock of CH₃ on C", "at": "C146 C170", "share_percent": 47, "mixed_with": "rock of CH₂ on C and N (43%)", "modes": 2, "harmonic_per_cm": {"r²SCAN+rVV10": 788, "rev-vdW-DF2": 767, "PBEsol": 753}, "range_per_cm": [787, 802], "harmonic_with_D_per_cm": 581}, {"assignment": "Al–N stretch of NH₂ on Al", "at": "N97", "modes": 1, "harmonic_per_cm": {"r²SCAN+rVV10": 726, "rev-vdW-DF2": 702, "PBEsol": 700}, "harmonic_with_D_per_cm": 707, "bond_Å": {"r²SCAN+rVV10": 1.825, "rev-vdW-DF2": 1.839, "PBEsol": 1.84}, "force_constant_eV_per_Å2": 15.8}, {"assignment": "bend of NH on Al and Hf", "at": "N103", "share_percent": 25, "mixed_with": "antisymmetric Al–N stretch of NH on three Al (24%)", "modes": 1, "harmonic_per_cm": {"r²SCAN+rVV10": 684, "rev-vdW-DF2": 676, "PBEsol": 670}}, {"assignment": "antisymmetric Al–N stretch of NH on three Al", "at": "N95", "share_percent": 74, "modes": 1, "harmonic_per_cm": {"r²SCAN+rVV10": 684, "rev-vdW-DF2": 669, "PBEsol": 662}, "bond_Å": {"r²SCAN+rVV10": 1.886, "rev-vdW-DF2": 1.891, "PBEsol": 1.89}, "force_constant_eV_per_Å2": 9.5}, {"assignment": "Al–N stretch of NH₂ on Al and Hf", "at": "N109", "share_percent": 76, "modes": 1, "harmonic_per_cm": {"r²SCAN+rVV10": 675, "rev-vdW-DF2": 654, "PBEsol": 654}, "in_plane_intensity_km_per_mol": {"PBEsol": 0.6}, "bond_Å": {"r²SCAN+rVV10": 1.877, "rev-vdW-DF2": 1.889, "PBEsol": 1.886}, "force_constant_eV_per_Å2": 11.4}, {"assignment": "skeletal bend at N on two C and Hf", "at": "N148", "share_percent": 32, "mixed_with": "rock of CH₃ on C (18%); antisymmetric Hf–N stretch of N on two C and Hf (18%)", "modes": 1, "harmonic_per_cm": {"r²SCAN+rVV10": 554, "rev-vdW-DF2": 539, "PBEsol": 532}, "harmonic_with_D_per_cm": 470, "normal_intensity_km_per_mol": {"r²SCAN+rVV10": 0.1, "rev-vdW-DF2": 0.7, "PBEsol": 0.9}}, {"assignment": "skeletal bend at CH₂ on C and N", "at": "C183", "share_percent": 26, "mixed_with": "antisymmetric Hf–N stretch of N on two C and Hf (26%); skeletal bend at N on two C and Hf (17%)", "modes": 1, "harmonic_per_cm": {"r²SCAN+rVV10": 416, "rev-vdW-DF2": 404, "PBEsol": 401}, "harmonic_with_D_per_cm": 368, "normal_intensity_km_per_mol": {"r²SCAN+rVV10": 1.7, "rev-vdW-DF2": 1.9, "PBEsol": 2.0}}, {"assignment": "torsion of CH₃ on N", "at": "C173", "share_percent": 44, "mixed_with": "torsion of CH₃ on C (31%)", "coupling_percent": 6, "modes": 1, "harmonic_per_cm": {"r²SCAN+rVV10": 309, "rev-vdW-DF2": 301, "PBEsol": 290}, "harmonic_with_D_per_cm": 248, "normal_intensity_km_per_mol": {"r²SCAN+rVV10": 0.0, "rev-vdW-DF2": 0.0, "PBEsol": 0.4}, "lower_modes": "Nearly all of the intensity with this assignment is in modes under 300 cm⁻¹, which aren't given, if all three directions of the field are summed."}], "strongest_left_out_for_their_coupling": ["wag of NH₂ on Al", "rock of NH₂ on Al", "skeletal bend at N on two C and Hf", "symmetric Al–N stretch of NH on three Al", "antisymmetric Al–N stretch of NH on three Al", "rock of NH₂ on Al and Hf"]}, "difference_spectrum": {"about": "r²SCAN+rVV10's harmonic spectrum of the moving groups alone, after the step less before, for a field along the normal, with Gaussian lines 20 cm⁻¹ wide at half height. These are its largest peaks above 1020 cm⁻¹ that come from the bands given, each as the km/mol of one line of the same height. A band that only shifts makes a loss beside a gain, though one of the two can be too low or too weak to be listed. Gases aren't included. Nor are any groups that were held, whose intensities can change by as much or more, as an adsorbate screens or turns them.", "peaks": [{"per_cm": 3496, "mostly": "symmetric N–H stretch of NH₂ on Al"}, {"per_cm": 3293, "mostly": "N–H stretch of weakly hydrogen-bonded NH on three Al"}, {"per_cm": 3197, "mostly": "N–H stretch of hydrogen-bonded NH on three Al"}, {"per_cm": 3092, "gain": 29, "mostly": "antisymmetric C–H stretch of CH₃ on C"}, {"per_cm": 3015, "gain": 19, "mostly": "C–H stretch of CH₂ on C and N"}, {"per_cm": 2968, "gain": 50, "mostly": "C–H stretch of CH₃ on N"}, {"per_cm": 2907, "gain": 68, "mostly": "C–H stretch of CH₂ on C and N"}, {"per_cm": 1559, "mostly": "scissor of NH₂ on Al"}, {"per_cm": 1471, "gain": 3.6, "mostly": "antisymmetric deformation of CH₃ on C"}, {"per_cm": 1239, "gain": 4.1, "mostly": "rock of CH₃ on N"}, {"per_cm": 1166, "gain": 17, "mostly": "N–C stretch of CH₂ on C and N"}, {"per_cm": 1048, "gain": 4.7, "mostly": "N–C stretch of CH₃ on N"}], "held_groups": "By PBEsol's forces in fields of ±0.1 V/Å, and with each bond as a local mode, the held bonds' stretches' summed normal intensity goes from 118 to 122 km/mol for 11 N–H."}, "notes_on_the_results": {"doubts": ["r²SCAN+rVV10's force constants after the step are noisy, as two that should be equal differ by 1.5 eV/Å²."]}, "run_times": ["r²SCAN+rVV10 relaxation in VASP, after a rough warm-up in PBEsol, 2 runs (144 to 180 atoms): 858 to 1,248 s each on 32 vCPUs (AMD EPYC).", "r²SCAN+rVV10 force constants and dipole derivatives by finite differences in VASP, after a rough warm-up in PBEsol, 16 runs (144 to 180 atoms): 1,286 to 8,595 s each on 32 vCPUs (AMD EPYC, Intel Xeon).", "r²SCAN+rVV10 forces in two fields along the normal in VASP, after a rough warm-up in PBEsol, 2 runs (144 to 180 atoms): 527 to 632 s each on 32 vCPUs (AMD EPYC, Intel Xeon).", "rev-vdW-DF2 relaxation in VASP, after a rough warm-up in PBEsol, 2 runs (144 to 180 atoms): 1,124 to 1,525 s each on 16 vCPUs (AMD EPYC).", "rev-vdW-DF2 force constants and dipole derivatives by finite differences in VASP, after a rough warm-up in PBEsol, 10 runs (144 to 180 atoms): 1,232 to 11,157 s each on 16 vCPUs (AMD EPYC, Intel Xeon).", "rev-vdW-DF2 forces in two fields along the normal in VASP, after a rough warm-up in PBEsol, 2 runs (144 to 180 atoms): 452 to 807 s each on 16 vCPUs (AMD EPYC, Intel Xeon).", "PBEsol relaxation in VASP, after a rough warm-up in PBEsol, 2 runs (144 to 180 atoms): 470 to 1,458 s each on 16 vCPUs (AMD EPYC).", "PBEsol force constants and dipole derivatives by finite differences in VASP, after a rough warm-up in PBEsol, 10 runs (144 to 180 atoms): 578 to 5,366 s each on 16 vCPUs (AMD EPYC, Intel Xeon).", "PBEsol Born charges by perturbation theory in VASP, after a rough warm-up in PBEsol, 2 runs (144 to 180 atoms): 2,312 to 12,089 s each on 16 vCPUs (AMD EPYC).", "PBEsol forces in two fields along the normal in VASP, after a rough warm-up in PBEsol, 2 runs (144 to 180 atoms): 374 to 701 s each on 16 vCPUs (AMD EPYC)."]}